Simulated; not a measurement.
{"material": "amorphous SiO₂/largely crystalline HfO₂ with an oxide layer of 75% Pr and 25% Sc", "family": "dipole layers between amorphous silica and largely crystalline hafnia", "design": {"dopant": "Pr", "codopant": "Sc", "share": 25}, "added_cations_1e14_per_cm2": {"Pr": 5.44, "Sc": 1.81}, "method": "Learned potentials made this structure. NEP89 quenched the two films, and PET-MAD relaxed them, and then, with every mass set to 25 u, melted the middle of the stack at 5000 K, held it at 3200 K for 4.5 ps, cooled it to 1400 K in 9 ps and then to 100 K, and relaxed it. r²SCAN in our DFT code at 500 eV (PAW, Γ point, dipole correction) then relaxed it for up to 12 steps, towards 0.12 eV/Å. Atoms tagged 0 stayed where the potentials put them, and those tagged 2 moved as one body. The undoped stacks' and crystalline oxides' values were calculated beforehand in our DFT code, with the same PAW files. A threshold shift is the vacuum step of a blank, which is the same stack with a layer of HfO₂, less this stack's. The learned potential is poor for open 4f shells, so it melted La in place of Pr, and only the DFT relaxation tells the two apart. There Pr is trivalent, with its 4f electrons held in the core, so their levels are left out of the gap.", "check_against_measurements": "This method missed its check: for six elements, differences between mean shifts were 0.32 V off, where 0.25 was allowed and predicting no change gives 0.44. That supports a large change's direction, and not its size. The other quantities are unchecked. No measured shift was compared for Pr. Measured with Sc alone, in other stacks: −0.05 V for a whole film of its oxide, with fixed charge taken out (Adachi et al., ECS Transactions 11(4), 157, 2007).", "limits": "There is no silicon channel, gate metal or fixed charge, and the layer was put at the interface by hand. The potentials have no explicit long-range electrostatics. PET-MAD's energies favour large dipoles more than r²SCAN's do, so it probably exaggerates differences between layers. The slab's free faces can set its gap. The melt's height is fixed by an assumed volume for each oxide, which the added thickness mostly repeats.", "note": "This is one small glass. Its step scatters from glass to glass by 0.6 to 1.2 V, depending on the layer, so only the mean of many is a prediction. A state's shares are as our DFT code divides it among the atoms, and another division would give other shares.", "caution": "Some of these results are doubtful; see the notes after them.", "zero_of_the_shifts": "The blank only adds HfO₂ to HfO₂, which should shift nothing, yet its vacuum step lies 0.26 ± 0.05 V from that of the stack with no layer, for an unknown cause. So the zero of these shifts is unsure by about that much, and those from the blank were mostly more negative than the measured ones.", "threshold_shift_of_all_cells_V": {"mean": -0.651, "standard_error": 0.072, "cells": 128, "mean_from_the_stack_with_no_layer": -0.387}, "r2SCAN": {"vacuum_step_hafnia_less_silica_eV": -1.704, "slab_gap_eV": 3.769, "highest_filled_state_shares": {"Si": 0.02, "O": 0.95, "Hf": 0.01, "Sc": 0.02, "Pr": 0.01}, "lowest_empty_state_shares": {"Si": 0.0, "O": 0.4, "Hf": 0.6, "Sc": 0.0, "Pr": 0.0}, "threshold_shift_V": -0.318, "largest_force_left_eV_per_angstrom": 0.102, "dopants": {"Pr": {"effective_coordination_number": 5.7, "oxygen_bond_angstrom": 2.447, "share_of_its_oxygens_on_Si": 0.52, "share_of_its_oxygens_on_Hf": 0.48}, "Sc": {"effective_coordination_number": 5.14, "oxygen_bond_angstrom": 2.093, "share_of_its_oxygens_on_Si": 0.2, "share_of_its_oxygens_on_Hf": 0.7}}, "Si_O_Si_bridges": 42, "oxygens_on_one_Si": 12, "O_O_bonds": 0}, "structure_from_the_learned_potentials": {"cell_angstrom": [10.5, 10.5, 30.0], "elements": "Si O Si O Si O Si Si O O O Si O Si O O O Si O O O O Si O Si O O O O Si O O O O O O Si Si Si Si Si O O O O O Si O O O O O O O O O Si O O O Si Si O O O Si O Si O O Si Si O O Hf Hf O O Hf O Hf O O O O Hf Hf O Hf O Hf O O Hf O O O O O Hf O Hf O O O O Hf O O O O Hf O O Hf O O Hf Hf O O Hf O Hf Hf O Hf O O O Hf O O O Hf O O O O O O Hf Hf O O Sc Pr O Pr O O O O Pr Pr O O O O Sc O Pr Pr O", "tags": "01010000111111011111110110011001001011101000011110000010000101001101001012122112212112211222111221112121111122121111221112221212122122122212122211111111111111111111", "positions_angstrom": [[3.743, 9.258, 7.582], [5.248, 3.644, 11.217], [0.996, 9.025, 6.74], [3.742, 1.518, 11.121], [5.669, 6.847, 7.748], [3.729, 0.395, 7.795], [1.188, 6.043, 6.421], [9.689, 3.949, 6.189], [7.737, 9.235, 14.491], [9.638, 4.782, 16.953], [7.457, 3.201, 12.547], [8.717, 0.826, 9.544], [0.576, 8.155, 10.611], [1.34, 3.754, 11.08], [6.398, 7.084, 9.173], [5.942, 5.23, 13.228], [2.467, 3.663, 14.42], [6.457, 4.369, 12.01], [0.203, 4.353, 10.12], [8.98, 9.769, 9.889], [2.872, 6.287, 13.42], [1.177, 2.183, 11.581], [3.985, 4.706, 6.542], [8.779, 1.082, 13.458], [2.283, 0.94, 11.603], [5.349, 4.508, 5.616], [6.988, 3.467, 7.45], [8.777, 1.655, 10.92], [2.466, 0.415, 13.098], [10.188, 5.199, 8.855], [9.614, 4.097, 7.816], [1.881, 10.342, 10.484], [8.946, 6.193, 9.139], [3.477, 3.138, 6.78], [1.164, 4.642, 12.41], [4.702, 2.614, 8.862], [1.896, 5.038, 13.797], [9.537, 8.695, 10.978], [4.147, 2.907, 10.354], [4.295, 1.884, 7.478], [7.818, 1.668, 12.236], [2.595, 9.152, 6.432], [4.532, 5.652, 7.792], [8.241, 4.316, 5.484], [0.747, 9.041, 8.351], [2.777, 3.806, 10.325], [9.844, 5.204, 15.368], [8.329, 7.613, 11.084], [9.618, 9.356, 12.437], [8.18, 1.117, 6.446], [0.695, 7.567, 6.073], [9.844, 1.242, 8.455], [0.072, 10.287, 6.252], [0.232, 5.026, 5.603], [4.949, 8.007, 13.936], [2.716, 5.594, 6.017], [6.854, 4.629, 6.298], [5.634, 1.477, 6.665], [7.288, 1.22, 8.856], [6.544, 0.71, 12.198], [9.772, 1.103, 6.804], [9.009, 9.95, 13.819], [5.046, 8.304, 7.245], [3.22, 8.6, 8.975], [7.244, 5.242, 10.894], [7.667, 6.539, 10.064], [6.85, 6.189, 6.808], [1.679, 8.971, 9.652], [0.929, 5.877, 8.032], [10.278, 2.436, 6.005], [3.702, 7.178, 14.49], [7.044, 1.832, 7.36], [1.958, 8.476, 20.652], [3.148, 3.083, 22.503], [5.75, 1.292, 19.102], [1.899, 6.575, 24.09], [6.002, 4.83, 24.514], [9.647, 6.796, 18.806], [2.989, 10.214, 20.317], [0.752, 4.826, 24.516], [1.899, 3.077, 24.09], [7.094, 1.183, 20.691], [8.397, 3.077, 22.504], [10.412, 2.882, 18.665], [4.029, 2.337, 18.327], [9.811, 8.325, 22.986], [7.149, 3.078, 24.09], [2.071, 4.882, 17.186], [0.52, 2.848, 20.564], [0.755, 8.326, 24.51], [4.561, 8.329, 22.985], [5.676, 10.079, 22.7], [4.18, 5.02, 20.862], [3.624, 3.114, 20.228], [10.201, 9.987, 14.916], [0.754, 1.328, 24.513], [8.396, 6.581, 22.503], [4.449, 1.156, 20.822], [4.1, 6.061, 15.68], [5.771, 8.437, 18.789], [3.195, 4.831, 24.462], [8.464, 6.584, 20.373], [0.425, 6.574, 22.7], [9.556, 9.886, 18.604], [4.378, 10.068, 18.691], [0.933, 8.077, 17.191], [8.282, 10.095, 20.294], [9.675, 8.448, 20.868], [0.427, 3.078, 22.7], [3.146, 10.077, 22.502], [1.618, 10.208, 18.727], [9.812, 4.826, 22.987], [1.881, 4.16, 19.924], [7.223, 5.186, 19.961], [0.03, 1.097, 17.831], [1.681, 6.59, 19.092], [8.446, 1.331, 24.461], [1.898, 10.076, 24.087], [0.531, 8.378, 19.207], [5.663, 3.167, 20.04], [7.519, 2.511, 18.462], [9.812, 1.328, 22.986], [6.004, 1.328, 24.515], [7.148, 6.578, 24.089], [7.587, 3.269, 20.352], [3.196, 8.328, 24.46], [3.256, 6.765, 20.372], [3.196, 1.33, 24.455], [4.499, 8.344, 20.774], [8.443, 4.829, 24.458], [4.561, 4.829, 22.986], [9.695, 4.597, 20.802], [8.447, 8.328, 24.462], [8.396, 10.079, 22.504], [2.554, 6.776, 17.084], [5.675, 3.078, 22.701], [3.146, 6.578, 22.503], [6.004, 8.331, 24.513], [9.695, 1.297, 20.83], [0.423, 10.077, 22.7], [6.694, 7.781, 17.178], [4.564, 1.328, 22.984], [7.15, 10.078, 24.091], [5.675, 6.58, 22.699], [2.036, 1.58, 20.516], [0.506, 4.982, 18.464], [6.539, 6.282, 15.089], [2.83, 8.17, 15.447], [8.938, 8.518, 16.485], [8.885, 6.496, 15.185], [0.822, 5.69, 14.86], [4.458, 1.029, 15.441], [1.474, 1.402, 16.494], [4.096, 3.435, 16.154], [3.001, 10.234, 16.657], [7.225, 8.186, 20.187], [9.435, 3.783, 14.714], [6.431, 4.033, 16.081], [9.267, 1.55, 16.43], [8.175, 3.254, 16.662], [4.057, 7.204, 18.417], [4.941, 10.42, 13.507], [0.426, 1.896, 14.449], [6.916, 10.166, 18.658]]}, "structure_after_r2SCAN": {"cell_angstrom": [10.5, 10.5, 30.0], "elements": "Si O Si O Si O Si Si O O O Si O Si O O O Si O O O O Si O Si O O O O Si O O O O O O Si Si Si Si Si O O O O O Si O O O O O O O O O Si O O O Si Si O O O Si O Si O O Si Si O O Hf Hf O O Hf O Hf O O O O Hf Hf O Hf O Hf O O Hf O O O O O Hf O Hf O O O O Hf O O O O Hf O O Hf O O Hf Hf O O Hf O Hf Hf O Hf O O O Hf O O O Hf O O O O O O Hf Hf O O Sc Pr O Pr O O O O Pr Pr O O O O Sc O Pr Pr O", "tags": "01010000111111011111110110011001001011101000011110000010000101001101001012122112212112211222111221112121111122121111221112221212122122122212122211111111111111111111", "positions_angstrom": [[3.743, 9.258, 7.582], [5.294, 3.682, 11.274], [0.996, 9.025, 6.74], [3.799, 1.565, 11.122], [5.669, 6.847, 7.748], [3.729, 0.395, 7.795], [1.188, 6.043, 6.421], [9.689, 3.949, 6.189], [8.076, 9.286, 14.579], [10.206, 5.151, 16.82], [7.56, 3.277, 12.557], [8.722, 0.859, 9.552], [0.617, 8.204, 10.622], [1.462, 3.895, 11.04], [6.398, 7.084, 9.173], [6.055, 5.256, 13.346], [2.898, 3.934, 14.257], [6.509, 4.429, 12.078], [0.242, 4.413, 10.14], [8.982, 9.807, 9.909], [3.28, 6.55, 13.269], [1.259, 2.334, 11.58], [3.985, 4.706, 6.542], [8.964, 1.208, 13.434], [2.296, 1.034, 11.543], [5.349, 4.508, 5.616], [6.988, 3.467, 7.45], [8.866, 1.751, 10.878], [2.463, 0.536, 13.047], [10.188, 5.199, 8.855], [9.614, 4.097, 7.816], [1.88, 10.439, 10.422], [8.946, 6.193, 9.139], [3.477, 3.138, 6.78], [1.481, 4.885, 12.3], [4.702, 2.614, 8.862], [2.302, 5.291, 13.642], [9.576, 8.745, 10.987], [4.22, 2.962, 10.356], [4.295, 1.884, 7.478], [7.959, 1.758, 12.231], [2.595, 9.152, 6.432], [4.532, 5.652, 7.792], [8.241, 4.316, 5.484], [0.747, 9.041, 8.351], [2.862, 3.86, 10.228], [10.313, 5.523, 15.217], [8.372, 7.652, 11.086], [9.714, 9.433, 12.422], [8.18, 1.117, 6.446], [0.695, 7.567, 6.073], [9.844, 1.242, 8.455], [0.072, 10.287, 6.252], [0.232, 5.026, 5.603], [5.39, 8.246, 13.578], [2.716, 5.594, 6.017], [6.854, 4.629, 6.298], [5.634, 1.477, 6.665], [7.288, 1.22, 8.856], [6.703, 0.792, 12.152], [9.772, 1.103, 6.804], [9.233, 10.092, 13.819], [5.046, 8.304, 7.245], [3.22, 8.6, 8.975], [7.238, 5.32, 10.94], [7.685, 6.576, 10.072], [6.85, 6.189, 6.808], [1.691, 9.016, 9.647], [0.929, 5.877, 8.032], [10.278, 2.436, 6.005], [4.174, 7.463, 14.261], [7.044, 1.832, 7.36], [2.686, 8.927, 20.514], [3.899, 3.544, 22.353], [6.444, 1.744, 18.946], [2.65, 7.036, 23.94], [6.754, 5.291, 24.363], [10.295, 7.289, 18.586], [3.675, 10.693, 20.189], [1.504, 5.287, 24.366], [2.651, 3.539, 23.939], [7.807, 1.604, 20.558], [9.148, 3.538, 22.354], [11.121, 3.335, 18.523], [4.764, 2.825, 18.132], [10.562, 8.787, 22.835], [7.9, 3.539, 23.94], [2.669, 5.347, 17.001], [1.26, 3.325, 20.404], [1.506, 8.787, 24.36], [5.313, 8.791, 22.835], [6.428, 10.54, 22.55], [4.895, 5.477, 20.714], [4.353, 3.584, 20.044], [10.485, 10.22, 14.838], [1.506, 1.789, 24.362], [9.148, 7.042, 22.353], [5.172, 1.604, 20.662], [4.651, 6.456, 15.509], [6.422, 8.858, 18.7], [3.947, 5.292, 24.312], [9.188, 7.011, 20.22], [1.176, 7.035, 22.55], [10.17, 10.274, 18.458], [4.996, 10.501, 18.537], [1.707, 8.623, 17.079], [8.95, 10.502, 20.163], [10.403, 8.88, 20.732], [1.178, 3.539, 22.549], [3.897, 10.538, 22.352], [2.212, 10.72, 18.691], [10.563, 5.287, 22.836], [2.618, 4.616, 19.727], [7.966, 5.6, 19.858], [0.546, 1.527, 17.715], [2.313, 7.028, 18.963], [9.198, 1.792, 24.311], [2.649, 10.537, 23.937], [1.239, 8.848, 19.087], [6.392, 3.597, 19.927], [8.219, 2.904, 18.339], [10.563, 1.79, 22.836], [6.755, 1.789, 24.365], [7.899, 7.04, 23.938], [8.311, 3.671, 20.213], [3.948, 8.789, 24.31], [3.924, 7.197, 20.222], [3.947, 1.791, 24.305], [5.224, 8.75, 20.628], [9.194, 5.29, 24.308], [5.313, 5.29, 22.836], [10.481, 5.116, 20.66], [9.198, 8.79, 24.312], [9.147, 10.541, 22.354], [3.227, 7.21, 16.95], [6.427, 3.54, 22.551], [3.898, 7.04, 22.353], [6.756, 8.792, 24.362], [10.426, 1.764, 20.664], [1.174, 10.538, 22.55], [7.284, 8.081, 17.127], [5.315, 1.789, 22.834], [7.901, 10.539, 23.941], [6.427, 7.041, 22.548], [2.783, 2.075, 20.411], [1.136, 5.414, 18.279], [7.03, 6.768, 14.866], [3.438, 8.574, 15.223], [9.504, 8.752, 16.494], [9.349, 6.81, 15.069], [1.266, 5.997, 14.69], [4.825, 1.379, 15.2], [1.918, 1.656, 16.318], [4.698, 3.79, 15.842], [3.508, 10.588, 16.61], [7.934, 8.608, 20.066], [9.842, 4.11, 14.588], [6.967, 4.501, 15.979], [9.778, 1.948, 16.319], [8.681, 3.685, 16.489], [4.7, 7.641, 18.288], [4.941, 10.618, 13.299], [0.713, 2.07, 14.354], [7.556, 10.575, 18.541]]}, "notes_on_the_results": {"known_limit": "Where our DFT code holds a lanthanide's 4f shell in the core, it uses pslibrary's PAW files with an added f projector. That projector was set by agreement with VASP, so a repeat in VASP isn't wholly independent. "}, "run_times": ["melt and quench of 2 cells with the learned potential PET-MAD, 64 runs (164 atoms): 2,229 to 6,141 s each on 4 vCPUs (AMD EPYC, Intel Xeon).", "r²SCAN relaxation in our DFT code, 128 runs (164 atoms): 141 to 1,591 s each on 16 vCPUs (AMD EPYC, Intel Xeon).", "HSE06 single point in our DFT code, 4 runs (164 atoms): 401 to 1,098 s each on 16 vCPUs (AMD EPYC, Intel Xeon)."]}